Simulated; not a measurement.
{"formula": "Sc2Pd", "space_group": "Fd-3m", "property": "phonon-limited electrical resistivity", "method": {"name": "An attempt at harmonic phonons and their coupling to the electrons by linear response in r²SCAN, without spin–orbit coupling, and then at the Boltzmann equation, whose result our own script scales to the converged plasma energy", "program": "dft"}, "notes": ["The DFT code relaxed the crystal again in r²SCAN, where its volume is the same. Linear response gave its harmonic phonons and their coupling to the electrons, on a mesh that stands for a supercell 12 Å wide. The electrons' smearing of 0.4 eV, with which the phonons were calculated, can hide a weak charge-density wave. For the sums over the Fermi surface, the phonons and their coupling were interpolated onto a much denser mesh.", "By Drude's formula, the resistivity is scaled from the plasma energy on the Fermi surface's mesh to the converged one. The mean free path isn't scaled, and its change with the mesh isn't given. With an eighth of the points on the mesh for the Fermi surface, the resistivity comes out within 1%, and the wire's differs by under 1%. The full mesh's density of states is within 3% of the converged one. The phonons' own mesh wasn't refined. At q = (0.5, 0.5, 0.5) in the reciprocal axes of the cell that is given, where a distortion would double the primitive cell, the phonons are merely interpolated, so an instability there could be missed."], "caution": "Some of these results are doubtful; see the notes after them.", "structure": {"origin_choice": 2, "cell": {"a": 12.447}, "sites": [["Sc", "16c", 0, 0, 0], ["Sc", "48f", 0.441, 0.125, 0.125], ["Pd", "32e", 0.2145, 0.2145, 0.2145]], "relaxed_in": "r²SCAN", "starting_structure": "a calculated one from the Materials Project"}, "values": {"resistivity_300K_microohm_cm": null}, "ground_state": {"method": "r²SCAN", "program": "dft", "energy_above_hull_meV_per_atom": 0, "magnetic_order": "none"}, "notes_on_the_results": {"notes": ["No value is given. It is a semimetal or a poor metal, with a plasma energy of 0.7 eV in r²SCAN, whose few carriers depend too much on the functional and the mesh.", "The run's numbers follow all the same. They may be far off.", "By the Boltzmann equation, phonons give a perfect crystal 519 μΩ cm at 300 K.", "Carriers, in r²SCAN: a plasma energy of 0.74 eV, 0.63 states per eV per atom at the Fermi level, and a root mean square speed of 0.08 × 10⁶ m/s. The density of states is averaged over much less than 0.1 eV, and a mean over that range differs from it.", "Scattering: λ = 0.28, and λ_tr = 0.30 with each collision counted by how much it turns the current. Half of λ_tr comes from phonons under 13.7 meV. The lifetime, by Drude's formula, is 17.4 fs.", "In μΩ cm, the resistivity is 1207 λ_tr over the square of the plasma energy in eV, times 0.97 for how fully 300 K excites the phonons, and times 0.81 for the rest: the current favours the states that scatter least, and the bands change within kT of the Fermi level. With only the temperature and the phonons' excitation changed, as in Ziman's formula, it rises by 0.354% per K at 300 K, and falls to 93.0 μΩ cm at 77 K, where that formula errs high. Half of the resistivity at 77 K comes from phonons under 12.5 meV.", "The mean free path, weighted by the current, is 1.19 nm. That is so short that a real crystal's resistivity would begin to saturate, below this value. A square wire 8 nm wide along an edge of the cubic cell would have 579 μΩ cm, if its walls scatter every electron diffusely. Wires in other directions may differ: in our two tests on cubic metals, they gave up to 7% more in NiAl, and about twice as much in ReO₃."], "on_the_method": {"known_error": "In our tests it gave 0.35 to 1.6 times the measured resistivities of 37 compounds, and typically 0.85 times. Those runs had passed the checks that this one failed."}}, "run_times": {"this_property": ["r²SCAN single point (24 atoms, 3×3×3 k-mesh): 13 s on 4 vCPUs (AMD EPYC).", "r²SCAN single point (24 atoms, 6×6×6 k-mesh): 11 s on 16 vCPUs (AMD EPYC).", "r²SCAN relaxation (24 atoms, 5×5×5 k-mesh, 2 steps): 12 s on 16 vCPUs (AMD EPYC).", "r²SCAN DFPT electron–phonon coupling with its ground state, Boltzmann resistivity and Eliashberg equations (24 atoms, 108 k-points, 4-point q-mesh, 2,048-point fine k- and q-mesh): 74 min on 60 vCPUs (Intel Xeon).", "Together these used 74 vCPU-hours."]}}